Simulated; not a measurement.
{"formula": "InCr2S4", "space_group": "Fd-3m", "property": "relaxed structure and formation energy", "method": {"name": "r²SCAN", "program": "dft", "known_error": "On magnetic metals in our tests, it missed measured formation enthalpies by 0.08 eV per atom and volumes by 2% on average. Its competing phases and elements may have used any of our builds. Put on one zero, their energies agreed within 0.13 meV per atom in nine of ten, but about one magnetic run in fifty ended in another state."}, "notes": ["A learned potential took the relaxation's first steps, and DFT finished it. No distortion of lower symmetry was looked for, except any that an order of spins or orbitals brings, so the crystal may be unstable against one.", "The hull is built from a list of measured and predicted phases of these elements, in the same method. Most of those were relaxed by a learned potential and then loosely by DFT, which in a few left the potential's cell as it was.", "In our tests the cohesive energies of 22 transition metals missed by 0.4 eV per atom on average, and a compound carries its elements' errors in proportion.", "The states at the Fermi level are averaged over about 0.1 eV.", "Without a U, r²SCAN can turn an insulating sulfide or selenide with moments into a metal, as r²SCAN did GaV₄S₈ in our tests, though most such metals had no gap in HSE06 either.", "r²SCAN can give a metal moments that are too large, or that the real one lacks, and can choose the wrong order."], "structure": {"origin_choice": 2, "cell": {"a": 10.384}, "sites": [["In", "8a", 0.125, 0.125, 0.125], ["Cr", "16d", 0.5, 0.5, 0.5], ["S", "32e", 0.2642, 0.2642, 0.2642]], "relaxed_in": "r²SCAN", "before_relaxation": {"source": "a calculated one from the Alexandria database", "space_group": "Fd-3m", "origin_choice": 2, "cell": {"a": 10.409}, "sites": [["In", "8a", 0.125, 0.125, 0.125], ["Cr", "16d", 0.5, 0.5, 0.5], ["S", "32e", 0.2663, 0.2663, 0.2663]]}}, "values": {"formation_energy_eV_per_atom": -0.926, "energy_above_hull_meV_per_atom": 22, "cohesive_energy_eV_per_atom": 3.95, "band_gap_eV": 0.0, "states_at_fermi_level_per_eV_per_atom": 0.31, "unenhanced_sommerfeld_coefficient_mJ_per_K2_per_mol_of_atoms": 0.73, "density_g_per_cm3": 4.12, "volume_Å3_per_atom": 19.99, "magnetic_order": "ferromagnetic", "kind_of_order_is_decided_in_this_method": true, "net_moment_μB_per_formula_unit": 6.8, "dimensions_of_bonding": 3, "is_polar": false, "nearest_neighbours_Å": {"Cr–S": 2.46, "In–S": 2.5}, "neighbours": {"In": "4 S at 2.50 Å [InS₄ tetrahedron]", "Cr": "6 S at 2.46 Å [CrS₆ octahedron, angles 83 to 97°]", "S": "3 Cr at 2.46 Å and 1 In at 2.50 Å"}, "shortest_distances_of_other_pairs_Å": {"Cr–Cr": 3.67}, "lowest_mixture_of_other_formulas": [{"formula": "Cr2S3", "space_group": "R-3", "share_of_atoms": 0.714, "formation_energy_eV_per_atom": -1.044, "structure_is_from": "the Materials Project"}, {"formula": "InS", "space_group": "P6_3/mmc", "share_of_atoms": 0.286, "formation_energy_eV_per_atom": -0.707, "structure_is_by_analogy": true}], "energy_above_that_mixture_meV_per_atom": 22}, "notes_on_the_results": {"notes": ["Through its 4 S, In shares corners with 12 Cr. Through its 6 S, Cr shares edges with 6 Cr, and corners with 6 In.", "The formation energy is relative to tetragonal In, antiferromagnetic bcc Cr and orthorhombic S₈.", "The InS in the mixture lies 5 meV per atom below a measured form, which is in space group Pnnm (COD 1540925).", "Learned potentials relaxed some other structures of this formula and put them higher, and DFT didn't calculate them. The nearest is in space group Imma, and is estimated to lie about 75 meV per atom higher.", "The relaxed crystal is itself among the listed phases, one from Alexandria."]}, "run_times": {"relaxation_and_ground_state": ["The learned potential PET-OMat, first guess at the structure, which DFT may not use (14 atoms): 11 s on 4 vCPUs (AMD EPYC).", "r²SCAN single point, 3 runs (14 atoms, spin-polarised): from 15 s (6×6×6 k-mesh, light settings) to 26 s (4×4×4 k-mesh) on 4 vCPUs, summing to 60 s.", "r²SCAN single point, 5 runs (spin-polarised): from 11 s (14 atoms, 6×6×6 k-mesh, light settings) to 51 s (28 atoms, 196 k-points) on 16 vCPUs (AMD EPYC), summing to 1.8 min.", "r²SCAN relaxation (14 atoms, 5×5×5 k-mesh, spin-polarised, 5 steps): 25 s on 4 vCPUs (Intel Xeon 6975P-C).", "r²SCAN relaxation (28 atoms, 108 k-points, spin-polarised, 6 steps): 40 s on 16 vCPUs (AMD EPYC).", "r²SCAN single point with band energies (14 atoms, 7×7×7 k-mesh, bands at 47 k-points, spin-polarised): 17 s on 16 vCPUs (AMD EPYC).", "Together these used 50 vCPU-minutes."]}}